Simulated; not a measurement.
{"formula": "La3W2N6", "space_group": "I4/mmm", "property": "orbital make-up of the electronic states", "method": {"name": "r²SCAN, with Löwdin's projections of the states", "program": "our DFT code", "known_error": "In our tests on 61 crystals, our DFT code and VASP agreed within 0.05 eV on a centre and 1 point on a share nine times in ten, but another choice of orbitals often changes a share by 10 to 60% of itself, and typically moves a centre by 0.1 eV, or by 0.3 for an early metal's d and 0.7 for a metal's p."}, "notes": ["Our DFT code projects the states on free atoms' orbitals, made orthogonal by Löwdin's method, and our own script averages over energy, so counts and shares are approximate.", "A shell's centre is the mean energy of the middle 80% of its filled states, over all its element's atoms, and its marks are the means around their 10% and 90% points. Its count includes its share of the bonds, so a formally empty shell has one too.", "What a shell has below the lowest energy that is counted, as in the 2s bands of N, O and F, is left out, so its count can be short.", "Energies are from the Fermi level, and states are counted down to −12 eV. A shell may have gaps between its marks, so its centre is a mean and needn't be a level. Weight in a distant band can pull a mark far out, and the centre too.", "Densities of states are of both spins, and are converged to about 5%, except beside narrow peaks and in dips. Those at the Fermi level are averaged over about 0.1 eV, so beside a steep edge they take in its tail.", "The rest of the states lies in shells that aren't named, such as most elements' outer s, or in no orbital, as between the atoms. Most metals' empty p shells aren't projected on, so their neighbours' counts and shares take in part of that weight.", "The d shell of La is wide enough to take in part of the neighbours' states, so its weight in the filled states and at the Fermi level can be too high.", "The f shell of La is empty in the free atom, so its count is mixed in from other states, and its weight in the filled states and at the Fermi level depends much on the projection.", "These states are calculated without spin–orbit coupling, which would split W 5d."], "values": {"filled_shells": {"La 5d": {"electrons_per_atom": 1.4, "centre_eV": -3.99, "lower_mark_eV": -6.1, "upper_mark_eV": -0.7}, "La 4f": {"electrons_per_atom": 0.2, "centre_eV": -2.89, "lower_mark_eV": -5.4, "upper_mark_eV": -0.3}, "W 5d": {"electrons_per_atom": 3.7, "centre_eV": -4.92, "lower_mark_eV": -6.9, "upper_mark_eV": -0.8}, "N 2p": {"electrons_per_atom": 4.0, "centre_eV": -4.4, "lower_mark_eV": -6.6, "upper_mark_eV": -2.5}}, "states_at_the_fermi_level_per_eV_per_atom": 0.36, "mean_states_per_eV_per_atom_in_ranges_from_the_fermi_level": {"−1.5 to 0 eV": 0.17, "−0.3 to 0 eV": 0.32, "0 to 0.3 eV": 0.34, "0 to 1.5 eV": 0.48}, "shares_at_the_fermi_level_percent": {"W 5d": 43, "N 2p": 24, "La 5d": 20, "La 4f": 8, "the rest": 5}, "states_at_the_fermi_level_per_eV_per_atom_of_its_element": {"La 5d": 0.27, "La 4f": 0.099, "W 5d": 0.85, "N 2p": 0.15}}, "structure": {"cell": {"a": 4, "c": 20.049}, "sites": [["La", "2a", 0, 0, 0], ["La", "4e", 0, 0, 0.182], ["W", "4e", 0, 0, 0.4016], ["N", "4e", 0, 0, 0.3047], ["N", "8g", 0, 0.5, 0.0881]], "relaxed_in": "r²SCAN", "starting_structure": "a calculated one from the Open Quantum Materials Database"}, "ground_state": {"method": "r²SCAN", "program": "our DFT code", "energy_above_hull_meV_per_atom": 40, "magnetic_order": "none"}, "notes_on_the_results": {"notes": ["Within 1.5 eV of the Fermi level the density of states, per eV and atom and averaged over about 0.1 eV, is highest (0.66) at +0.60 eV. Within 1.5 eV of the Fermi level it is lowest (0.074) at the lower end of that range."]}, "run_times": {"this_property": ["Our DFT code, r²SCAN single point with density of states (11 atoms, 9×9×9 k-mesh, 17×17×17 k-mesh for the density of states): 27 s on 16 vCPUs (AMD EPYC)."]}}